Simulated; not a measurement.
{"film": "amorphous In–Ga–Zn oxide (In:Ga:Zn = 1:1:2)", "defect": "none", "method": "Plane-wave PAW DFT in VASP 6.6.1, with the potentials In_d, Ga_d_GW, Zn, O and H, at 450 eV, in a periodic amorphous cell of about 72 metal atoms, made self-consistent at the one k-point (¼, ¼, ¼). Each run begins with a rough one in PBEsol, which in a charged cell gives a BRMIX warning, as it starts from neutral atoms. Every run is a single point at a structure that r²SCAN relaxed in our DFT code, in a cell that a learned potential had quenched. r²SCAN and LAK are meta-GGAs, and HSE06 is a screened hybrid. A shift is a core electron's binding energy, as XPS sees it, less its element's mean in the perfect cell. An initial-state shift has no hole, and is that of the depth of r²SCAN's 1s level, for the metals too. A shift with the hole comes from the cost in total energy of taking an electron from one atom's O 1s, In 3d, Ga 2p or Zn 2p shell and out of the cell, while the valence electrons relax, without spin, and the atoms and the other core electrons are held. That cost less the 1s level's depth is set against its mean over eight O, or two atoms of that metal, drawn at random from the perfect cell, and the difference is added to the initial-state shift. So a cell's drawn atoms of one element have the same mean shift in every method, and the methods' agreement on the metals is partly by construction. The crystals were relaxed in r²SCAN in VASP, and then run likewise. In, Ga and Zn count as bonded to O within 2.65, 2.35 and 2.5 Å, and to H within 2.45, 2.2 and 2.25, and H to O within 1.3.", "film's_making": "The film is modelled by 8 cubic, periodic and stoichiometric cells of 162 atoms, with no surface and no hydrogen of their own. A learned potential cooled each from a melt, at 30 K/ps from 1,900 to 700 K, at no pressure. Most compositions were cooled more slowly, but those like this one then tend to crystallise. r²SCAN relaxed the cells to zero pressure, though a cube keeps a shear stress of about 1 GPa, and aged them: it put a vacancy (neutral, and +2) or a proton at each O, or a hydride beside each metal atom, relaxed, undid that and relaxed again, and kept any form that was over 0.04 eV lower with no O–O or metal–metal bond. A wider search can still find lower ones. A sputtered or ALD film isn't made so, and its structure may differ.", "known_errors": "An initial-state shift can have the wrong sign beside a defect: in our first 450 or so defects, r²SCAN's hole added 0.4 to 1.0 eV at a hydroxyl, and took 0.3 to 1.0 eV from a metal with trapped electrons, 0.2 ± 0.1 from a hydride's metal and 0.1 ± 0.2 from an O beside a vacancy. Beside a charged defect that was alone, with no free carriers, the shifts would be roughly 0.2 eV higher for each positive charge and lower for each negative one, which can be 100% of them, and that isn't added. The few drawn atoms leave the zero of the shifts with a hole unsure by about 0.04 eV, or 8% of a shift of 0.5 eV. In five defects' cells, a cutoff of 600 eV or four k-points moved r²SCAN's shifts by at most 0.01 eV, or 2% of their mean size. Between gases, such shifts were within about 5% of those of PySCF with all electrons, though each metal had only two or three gases. No larger cell was tried, and no second code has repeated a film.", "lab_check": "Against hydroxyls' measured O 1s shifts in eight crystalline hydroxides and oxyhydroxides, r²SCAN's were 14% (0.16 eV) off on average, mostly too small, which passes our bar of 25%. LAK's and HSE06's were 12% off. In amorphous InGaZnO₄, ZnGa₂O₄ and ZnAl₂O₄, seven separations of O 1s from a metal's line, less the same in that metal's own oxide, were 92% (0.23 eV) off in r²SCAN, which misses that bar, though the sources themselves scatter by 0.1 to 0.3 eV. The shifts of metal–metal bonds in GaSe and InSe had the right sign and were 33% too small, but are too few for a test. No shift at a vacancy or a hydride was checked.", "series": "XPS shifts: perfect cells of amorphous In–Ga–Zn oxide (In:Ga:Zn = 1:1:2)", "cell": {"name": "cell 2", "atoms": "In18 Ga18 Zn36 O90", "side_Å": 12.79, "film's_density_g/cm³": 5.67}, "atoms": [{"line": "In 3d of atom 11", "neighbours": "O at 2.06, 2.12, 2.13, 2.13 and 2.27 Å; nearest metal Zn at 2.90 Å", "initial-state_shift_in_r²SCAN_eV": -0.22, "shift_with_the_hole_eV": {"r²SCAN": -0.22, "LAK": -0.23, "HSE06": -0.22}}, {"line": "In 3d of atom 15", "neighbours": "O at 2.09, 2.13, 2.22, 2.22, 2.26 and 2.26 Å; nearest metal Zn at 3.13 Å", "initial-state_shift_in_r²SCAN_eV": -0.28, "shift_with_the_hole_eV": {"r²SCAN": -0.28, "LAK": -0.28, "HSE06": -0.29}}, {"line": "Ga 2p of atom 22", "neighbours": "O at 1.82, 1.85, 1.85 and 1.89 Å; nearest metal Zn at 2.97 Å", "initial-state_shift_in_r²SCAN_eV": -0.08, "shift_with_the_hole_eV": {"r²SCAN": -0.09, "LAK": -0.09, "HSE06": -0.09}}, {"line": "Ga 2p of atom 24", "neighbours": "O at 1.81, 1.82, 1.85 and 1.89 Å; nearest metal Zn at 2.84 Å", "initial-state_shift_in_r²SCAN_eV": 0.09, "shift_with_the_hole_eV": {"r²SCAN": 0.1, "LAK": 0.1, "HSE06": 0.11}}, {"line": "Zn 2p of atom 41", "neighbours": "O at 1.93, 1.93, 1.98 and 2.11 Å; nearest metal Zn at 2.81 Å", "initial-state_shift_in_r²SCAN_eV": 0.05, "shift_with_the_hole_eV": {"r²SCAN": 0.06, "LAK": 0.08, "HSE06": 0.08}}, {"line": "Zn 2p of atom 51", "neighbours": "O at 1.90, 1.94, 1.98 and 2.07 Å; nearest metal Zn at 2.92 Å", "initial-state_shift_in_r²SCAN_eV": -0.51, "shift_with_the_hole_eV": {"r²SCAN": -0.52, "LAK": -0.54, "HSE06": -0.54}}, {"line": "O 1s of atom 75", "neighbours_(and_how_many_O_each_metal_has)": "Ga at 1.80 Å (4 O), Zn at 1.96 Å (4 O), Zn at 1.96 Å (4 O)", "initial-state_shift_in_r²SCAN_eV": -0.12, "shift_with_the_hole_eV": {"r²SCAN": -0.03, "LAK": -0.03, "HSE06": -0.05}}, {"line": "O 1s of atom 78", "neighbours_(and_how_many_O_each_metal_has)": "Zn at 1.93 Å (4 O), Zn at 2.01 Å (4 O), Zn at 2.03 Å (4 O), In at 2.11 Å (5 O)", "initial-state_shift_in_r²SCAN_eV": 0.38, "shift_with_the_hole_eV": {"r²SCAN": 0.27, "LAK": 0.24, "HSE06": 0.26}}, {"line": "O 1s of atom 91", "neighbours_(and_how_many_O_each_metal_has)": "Ga at 1.81 Å (4 O), Zn at 2.04 Å (4 O), In at 2.13 Å (5 O)", "initial-state_shift_in_r²SCAN_eV": -0.43, "shift_with_the_hole_eV": {"r²SCAN": -0.44, "LAK": -0.42, "HSE06": -0.45}}, {"line": "O 1s of atom 93", "neighbours_(and_how_many_O_each_metal_has)": "Ga at 1.88 Å (4 O), In at 2.06 Å (5 O), In at 2.19 Å (6 O)", "initial-state_shift_in_r²SCAN_eV": 0.23, "shift_with_the_hole_eV": {"r²SCAN": 0.14, "LAK": 0.16, "HSE06": 0.17}}, {"line": "O 1s of atom 119", "neighbours_(and_how_many_O_each_metal_has)": "Zn at 2.02 Å (4 O), In at 2.15 Å (5 O), In at 2.15 Å (6 O), In at 2.17 Å (5 O)", "initial-state_shift_in_r²SCAN_eV": 0.33, "shift_with_the_hole_eV": {"r²SCAN": 0.18, "LAK": 0.18, "HSE06": 0.22}}, {"line": "O 1s of atom 138", "neighbours_(and_how_many_O_each_metal_has)": "Zn at 1.88 Å (4 O), In at 2.13 Å (5 O), In at 2.26 Å (6 O), In at 2.48 Å (6 O)", "initial-state_shift_in_r²SCAN_eV": -0.21, "shift_with_the_hole_eV": {"r²SCAN": -0.45, "LAK": -0.46, "HSE06": -0.46}}, {"line": "O 1s of atom 146", "neighbours_(and_how_many_O_each_metal_has)": "Ga at 1.80 Å (4 O), Ga at 1.84 Å (4 O), Zn at 2.07 Å (4 O)", "initial-state_shift_in_r²SCAN_eV": 0.2, "shift_with_the_hole_eV": {"r²SCAN": 0.47, "LAK": 0.48, "HSE06": 0.48}}, {"line": "O 1s of atom 147", "neighbours_(and_how_many_O_each_metal_has)": "Ga at 1.84 Å (4 O), Ga at 1.89 Å (5 O), Zn at 1.92 Å (5 O)", "initial-state_shift_in_r²SCAN_eV": -0.16, "shift_with_the_hole_eV": {"r²SCAN": 0.06, "LAK": 0.06, "HSE06": 0.06}}], "initial-state_shifts_of_all_its_atoms_in_r²SCAN_eV": {"In": {"atoms": 18, "standard_deviation": 0.27, "least": -0.38, "most": 0.48, "mean_by_neighbours,_where_three_or_more_have_them": {"the 11 with 5 O": 0.09, "the 7 with 6 O": -0.14}}, "Ga": {"atoms": 18, "standard_deviation": 0.28, "least": -0.75, "most": 0.52, "mean_by_neighbours,_where_three_or_more_have_them": {"the 16 with 4 O": 0.04}}, "Zn": {"atoms": 36, "standard_deviation": 0.33, "least": -0.53, "most": 0.79, "mean_by_neighbours,_where_three_or_more_have_them": {"the 29 with 4 O": -0.01, "the 5 with 5 O": -0.17}}, "O": {"atoms": 90, "standard_deviation": 0.39, "least": -1.07, "most": 0.83, "mean_by_neighbours,_where_three_or_more_have_them": {"the 8 with Ga2Zn": 0.1, "the 8 with GaZn2": -0.05, "the 4 with GaZn3": 0.15, "the 5 with In2Ga": -0.08, "the 4 with In2GaZn": 0.12, "the 3 with In2Zn": -0.55, "the 12 with In2Zn2": -0.08, "the 3 with In3Zn": 0.12, "the 5 with InGa2": 0.24, "the 7 with InGaZn": -0.33, "the 13 with InGaZn2": 0.03, "the 7 with InZn3": -0.01, "the 3 with Zn4": 0.14}}}, "mean_binding_energy_of_O_1s_less_a_metal_line's,_less_the_same_in_its_crystalline_oxide_eV": {"In 3d, against In₂O₃": {"r²SCAN": 0.18, "LAK": 0.19, "HSE06": 0.18}, "Ga 2p, against β-Ga₂O₃": {"r²SCAN": -0.25, "LAK": -0.23, "HSE06": -0.26}, "Zn 2p, against ZnO": {"r²SCAN": -0.33, "LAK": -0.3, "HSE06": -0.28}}, "mean_seconds_for_one_hole_on_16_vCPUs,_with_the_last_two_starting_from_r²SCAN's_orbitals": {"the start in PBEsol": 267, "r²SCAN": 443, "LAK": 497, "HSE06": 2776}, "run_times": ["r²SCAN ground state, with core levels and field gradients, in VASP (162 atoms): 608 s on 16 vCPUs (AMD EPYC).", "single points with a core hole in r²SCAN, then LAK, then HSE06, in VASP, 14 runs (162 atoms): 2,840 to 5,354 s each on 16 vCPUs (AMD EPYC, Intel Xeon).", "LAK ground state, with core levels and field gradients, in VASP (162 atoms): 967 s on 16 vCPUs (AMD EPYC).", "HSE06 ground state, with core levels and field gradients, in VASP (162 atoms): 3,145 s on 16 vCPUs (AMD EPYC)."]}